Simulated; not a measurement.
{"formula": "BaGd2ZnO5", "space_group": "Pnma", "property": "electronic permittivity and Born charges", "method": {"name": "HSE06 perturbation theory, with the ions held, on the structure from r²SCAN, in its magnetic order", "program": "dft", "known_error": "In our tests of HSE06 on 15 magnetic insulators, beside four in which it gave no value or didn't finish, the electronic permittivity was typically 6% from the measured one, and no crystal's mean error was much over 10%, except in two compounds of Eu, whose values were 20 and 51% too high."}, "notes": ["The indices and the reflectance, at normal incidence, hold well below the gap and above the vibrations, and the polarisability is by Clausius and Mossotti's relation. A single permittivity is a mean over directions, and the single index and the reflectance follow from the mean electronic permittivity. The principal indices are listed lowest first, and the birefringence is their spread.", "Tensors have x along a and y in the plane of a and b, and a Born tensor is that of the atom at its site's listed position, with a row for each direction of the field. An element's sites are numbered in the structure's order.", "The structure's stability wasn't tested in HSE06.", "The remaining notes are on the crystal's structure and ground state.", "The gap in r²SCAN is typically 20 to 30% too narrow, by our tests.", "r²SCAN can choose the wrong magnetic order, or give one to a crystal that really has none."], "caution": "The crystal's structure or ground state is in some doubt; see the notes after the results.", "values": {"electronic_permittivity": 4.1, "refractive_index": 2.03, "principal_refractive_indices": [2.016, 2.024, 2.038], "birefringence": 0.022, "reflectance_below_the_gap": 0.115, "electronic_polarisability_Å3_per_formula_unit": 15.6, "electronic_permittivity_tensor": [[4.15, 0, 0], [0, 4.1, 0], [0, 0, 4.06]], "born_charges_e": [{"site": "Ba", "mean": 2.78, "tensor": [[2.87, 0, 0.13], [0, 2.87, 0], [0.12, 0, 2.61]]}, {"site": "Gd1", "mean": 3.78, "tensor": [[3.71, 0, -0.04], [0, 3.79, 0], [-0.02, 0, 3.84]]}, {"site": "Gd2", "mean": 3.86, "tensor": [[4.03, 0, 0.03], [0, 3.75, 0], [0.13, 0, 3.8]]}, {"site": "Zn", "mean": 2.13, "tensor": [[2.08, 0, -0.33], [0, 2.37, 0], [-0.3, 0, 1.95]]}, {"site": "O1", "mean": -2.5, "tensor": [[-2.61, 0, -0.04], [0, -2.03, 0], [-0.02, 0, -2.87]]}, {"site": "O2", "mean": -2.48, "tensor": [[-2.63, -0.14, -0.16], [-0.17, -2.66, -0.01], [-0.09, 0, -2.15]]}, {"site": "O3", "mean": -2.55, "tensor": [[-2.41, -0.29, 0.2], [-0.28, -2.71, -0.52], [0.21, -0.49, -2.52]]}]}, "structure": {"cell": {"a": 12.468, "b": 5.768, "c": 7.15}, "sites": [["Ba", "4c", 0.0998, 0.25, 0.0764], ["Gd", "4c", 0.2075, 0.25, 0.6189], ["Gd", "4c", 0.4254, 0.25, 0.8987], ["Zn", "4c", 0.3498, 0.25, 0.3087], ["O", "4c", 0.4006, 0.25, 0.5699], ["O", "8d", 0.0654, 0.5049, 0.668], ["O", "8d", 0.2248, 0.0035, 0.3551]], "relaxed_in": "r²SCAN", "starting_structure": "a measured one from the Crystallography Open Database"}, "ground_state": {"method": "r²SCAN", "program": "dft", "energy_above_hull_meV_per_atom": 0, "magnetic_order": "antiferromagnetic", "kind_of_order_is_decided_in_this_method": false}, "notes_on_the_results": {"notes": ["The field's k-mesh was a little too coarse. So HSE06's response is corrected by half of the change that PBEsol shows from that mesh to a converged one, since HSE06's electronic permittivity changed by about that share in our tests. Uncorrected, the mean electronic permittivity is 4.06.", "The remaining notes are on the crystal's structure and ground state.", "The magnetic order is undecided, since the lowest states are too close to rank with confidence."]}, "run_times": {"this_property": ["HSE06 single point (36 atoms, 6 k-points, spin-polarised): 64 s on 16 vCPUs (AMD EPYC).", "HSE06 DFPT permittivity and Born charges with their ground state (36 atoms, 6 k-points, spin-polarised): 21 min on 32 vCPUs (AMD EPYC).", "PBEsol single point (36 atoms, 16 k-points, spin-polarised): 37 s on 4 vCPUs (AMD EPYC).", "PBEsol single point (36 atoms, 80 k-points, spin-polarised): 71 s on 16 vCPUs (Intel Xeon).", "PBEsol single point with band energies, 4 runs (36 atoms, 80 k-points, spin-polarised): from 41 s (bands at 6 k-points) to 1.7 min (bands at 12 k-points) on 16 vCPUs, summing to 4.8 min.", "PBEsol DFPT permittivity and Born charges with their ground state, 2 runs (36 atoms, spin-polarised): 2.5 min (6 k-points) and 13 min (36 k-points, 144-point k-mesh for the field's response in a reduced basis) on 16 vCPUs.", "Together these used 17 vCPU-hours."]}}